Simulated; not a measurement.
{"formula": "Sc3CoAl3Sn2", "space_group": "P-62m", "property": "relaxed structure and formation energy", "method": {"name": "r²SCAN", "program": "dft", "known_error": "On alloys and other crystals with few anions or none in our tests, it missed measured formation enthalpies by 0.05 eV per atom and volumes by 1.5% on average. Its competing phases and elements may have used any of our builds. Put on one zero, their energies agreed within 0.13 meV per atom in nine of ten, but about one magnetic run in fifty ended in another state."}, "notes": ["A learned potential took the relaxation's first steps, and DFT finished it. No distortion of lower symmetry was looked for, except any that an order of spins or orbitals brings, so the crystal may be unstable against one.", "The values with spin–orbit coupling rest on a further run, with no atom moved. All the others leave it out.", "The hull is built from a list of measured and predicted phases of these elements, in the same method. Most of those were relaxed by a learned potential and then loosely by DFT, which in a few left the potential's cell as it was.", "In our tests the cohesive energies of 22 transition metals missed by 0.4 eV per atom on average, and a compound carries its elements' errors in proportion.", "The states at the Fermi level are averaged over about 0.1 eV.", "Our list of phases has no other structure of this formula, so none was compared.", "r²SCAN puts the magnetic metals Cr, Fe and Co too low in energy beside many of their compounds, so one that has been made can seem unstable, most of all where that element is among its competing phases. In our tests, the formation energies of CoSb, Co₂P, Zr₂Co, HfCo₂, FeGe, FeSi and Cr₃Si lay about 0.1 to 0.2 eV per atom above measured ones, but those of Pt's alloys with Cr or Fe (CrPt₃, FePt, FePt₃ and Fe₃Pt) lay about as far below. r²SCAN puts grey tin, the reference for Sn, about 0.1 eV per atom too far below white tin, the metal (against the real difference in Mehl et al., arXiv:2010.07168). So a metal's formation energy can be about 0.1 eV too high for each Sn atom, as our fit to measured intermetallics also finds, with a wide scatter. That changes its energy above the hull only where elemental Sn is a competing phase."], "structure": {"cell": {"a": 6.963, "c": 4.064}, "sites": [["Sc", "3f", 0.3777, 0, 0], ["Co", "1a", 0, 0, 0], ["Al", "3g", 0.7793, 0, 0.5], ["Sn", "2d", "1/3", "2/3", 0.5]], "relaxed_in": "r²SCAN", "before_relaxation": {"source": "a calculated one from the Alexandria database", "space_group": "P-62m", "cell": {"a": 6.99, "c": 4.074}, "sites": [["Sc", "3f", 0.3797, 0, 0], ["Co", "1a", 0, 0, 0], ["Al", "3g", 0.7784, 0, 0.5], ["Sn", "2d", "1/3", "2/3", 0.5]]}}, "values": {"formation_energy_eV_per_atom": -0.59, "energy_above_hull_meV_per_atom": 39, "cohesive_energy_eV_per_atom": 4.38, "band_gap_eV": 0.0, "states_at_fermi_level_per_eV_per_atom": 0.32, "unenhanced_sommerfeld_coefficient_mJ_per_K2_per_mol_of_atoms": 0.76, "density_g_per_cm3": 4.98, "volume_Å3_per_atom": 18.96, "magnetic_order": "none", "formation_energy_with_spin_orbit_eV_per_atom": -0.591, "band_gap_with_spin_orbit_eV": 0.0, "states_at_fermi_level_with_spin_orbit_per_eV_per_atom": 0.33, "dimensions_of_bonding": 3, "is_polar": false, "nearest_neighbours_Å": {"Co–Al": 2.55, "Sc–Co": 2.63, "Al–Sn": 2.8}, "neighbours": {"Sc": "1 Co at 2.63 Å, 4 Sn at 2.98 Å and 4 Al at 3.06 Å", "Co": "6 Al at 2.55 Å and 3 Sc at 2.63 Å", "Al": "2 Co at 2.55 Å, 2 Al at 2.66 Å, 2 Sn at 2.80 Å and 4 Sc at 3.06 Å", "Sn": "3 Al at 2.80 Å and 6 Sc at 2.98 Å"}, "shortest_distances_of_other_pairs_Å": {"Sc–Sc": 3.78}, "lowest_mixture_of_other_formulas": [{"formula": "Sc2Co3Al9", "space_group": "Cmcm", "share_of_atoms": 0.518, "formation_energy_eV_per_atom": -0.539, "structure_is_from": "the Materials Project"}, {"formula": "Sc6Sn5", "space_group": "Ibam", "share_of_atoms": 0.407, "formation_energy_eV_per_atom": -0.729, "structure_is_from": "the Materials Project"}, {"formula": "ScSn", "space_group": "I4_1/amd", "share_of_atoms": 0.074, "formation_energy_eV_per_atom": -0.695, "structure_is_by_analogy": true}], "energy_above_that_mixture_meV_per_atom": 39}, "notes_on_the_results": {"notes": ["The formation energy is relative to hcp Sc (ferromagnetic in r²SCAN, unlike the real metal; the moments lower that metal by about 40 meV per Sc atom), ferromagnetic fcc Co (lower in r²SCAN than its usual form), fcc Al and grey Sn.", "No lower state came from starting with parallel or opposed spins."]}, "run_times": {"relaxation_and_ground_state": ["The learned potential PET-OMat, first guess at the structure, which DFT may not use (9 atoms): 7 s on 4 vCPUs (Intel Xeon).", "r²SCAN single point, 10 runs: from 6 s (9 atoms, 225 k-points, light settings) to 49 s (18 atoms, 5×5×5 k-mesh, spin-polarised, light settings) on 4 vCPUs, summing to 3.3 min.", "r²SCAN single point, 2 runs (18 atoms, spin-polarised, light settings): 19 s (162 k-points) and 20 s (180 k-points) on 16 vCPUs (AMD EPYC).", "r²SCAN relaxation (9 atoms, 243 k-points, 5 steps): 18 s on 4 vCPUs (AMD EPYC).", "r²SCAN single point with band energies (9 atoms, 360 k-points, bands at 134 k-points): 10 s on 16 vCPUs (Intel Xeon).", "r²SCAN single point with density of states (9 atoms, 175 k-points, 1,400-point k-mesh for the density of states): 12 s on 4 vCPUs (AMD EPYC).", "r²SCAN+SOC single point with density of states (9 atoms, 175 k-points, 1,400-point k-mesh for the density of states): 15 s on 16 vCPUs (AMD EPYC).", "Together these used 33 vCPU-minutes."]}}